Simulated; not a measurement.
{"formula": "Ca5Ag2Si2", "space_group": "Cmce", "property": "relaxed structure and formation energy", "method": {"name": "r²SCAN", "program": "dft", "known_error": "On alloys and other crystals with few anions or none in our tests, it missed measured formation enthalpies by 0.05 eV per atom and volumes by 1.5% on average. Its competing phases and elements may have used any of our builds. Put on one zero, their energies agreed within 0.13 meV per atom in nine of ten, but about one magnetic run in fifty ended in another state."}, "notes": ["A learned potential took the relaxation's first steps, and DFT finished it. No distortion of lower symmetry was looked for, except any that an order of spins or orbitals brings, so the crystal may be unstable against one.", "The hull is built from a list of measured and predicted phases of these elements, in the same method. Most of those were relaxed by a learned potential and then loosely by DFT, which in a few left the potential's cell as it was.", "In our tests the cohesive energies of 22 transition metals missed by 0.4 eV per atom on average, and a compound carries its elements' errors in proportion.", "The states at the Fermi level are averaged over about 0.1 eV.", "A label such as Ca1 counts that element's sites, in the structure's order.", "The formation energy is relative to fcc Ca, fcc Ag and diamond Si.", "Our list of phases has no other structure of this formula, so none was compared."], "structure": {"cell": {"a": 16.024, "b": 7.718, "c": 7.736}, "sites": [["Ca", "4a", 0, 0, 0], ["Ca", "16g", 0.1322, 0.1789, 0.3229], ["Ag", "8d", 0.2143, 0, 0], ["Si", "8f", 0, 0.1117, 0.6116]], "relaxed_in": "r²SCAN", "before_relaxation": {"source": "a calculated one from the Alexandria database", "space_group": "Cmce", "cell": {"a": 16.101, "b": 7.737, "c": 7.759}, "sites": [["Ca", "4a", 0, 0, 0], ["Ca", "16g", 0.1314, 0.1791, 0.3229], ["Ag", "8d", 0.2141, 0, 0], ["Si", "8f", 0, 0.1119, 0.6121]]}}, "values": {"formation_energy_eV_per_atom": -0.385, "energy_above_hull_meV_per_atom": 72, "cohesive_energy_eV_per_atom": 3.22, "band_gap_eV": 0.0, "states_at_fermi_level_per_eV_per_atom": 0.53, "unenhanced_sommerfeld_coefficient_mJ_per_K2_per_mol_of_atoms": 1.25, "density_g_per_cm3": 3.28, "volume_Å3_per_atom": 26.58, "magnetic_order": "none", "dimensions_of_bonding": 3, "is_polar": false, "nearest_neighbours_Å": {"Si–Si": 2.44, "Ca–Ag": 3.12, "Ca–Si": 3.12}, "neighbours": {"Ca1": "4 Si (2 at 3.12 and 2 at 3.13 Å), 2 Ag at 3.43 Å and 8 Ca (4 at 3.54 and 4 at 3.55 Å)", "Ca2": "3 Si (1 at 3.12 and 2 at 3.13 Å), 3 Ag (1 at 3.12 and 2 at 3.14 Å) and 2 Ca at 3.54 and 3.55 Å", "Ag": "7 Ca (2 at 3.12, 4 at 3.14 and 1 at 3.43 Å)", "Si": "1 Si at 2.44 Å and 8 Ca (3 at 3.12 and 5 at 3.13 Å)"}, "lowest_mixture_of_other_formulas": [{"formula": "Ca2Si", "space_group": "Pnma", "share_of_atoms": 0.667, "formation_energy_eV_per_atom": -0.544, "structure_is_from": "the Materials Project"}, {"formula": "CaAg2", "space_group": "Imma", "share_of_atoms": 0.333, "formation_energy_eV_per_atom": -0.28, "structure_is_from": "the Materials Project"}], "energy_above_that_mixture_meV_per_atom": 72}, "notes_on_the_results": {"notes": ["No lower state came from starting with parallel or opposed spins. The first, coarse run had moments, which died in the relaxation."]}, "run_times": {"relaxation_and_ground_state": ["The learned potential PET-MAD, first guess at the structure, which DFT may not use (18 atoms): 10 s on 4 vCPUs (Intel Xeon).", "r²SCAN single point, 2 runs (18 atoms): 11 s (90 k-points, light settings) and 17 s (3×3×3 k-mesh, spin-polarised) on 4 vCPUs.", "r²SCAN single point, 8 runs (18 atoms): from 13 s (200 k-points) to 43 s (90 k-points, spin-polarised, light settings) on 16 vCPUs, summing to 3.1 min.", "r²SCAN relaxation, 2 runs (18 atoms, 90 k-points, spin-polarised): 19 s (4 steps) and 68 s (5 steps) on 16 vCPUs.", "r²SCAN single point with band energies (18 atoms, 90 k-points, bands at 110 k-points): 27 s on 16 vCPUs (Intel Xeon).", "Together these used 83 vCPU-minutes."]}}